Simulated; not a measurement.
{"formula": "Sr2US4", "space_group": "Pbam", "property": "effective masses", "method": {"name": "r²SCAN+rVV10 without spin–orbit coupling or phonons, as the bare bands' conductivity masses, averaged over each edge's carriers at 300 K", "program": "The DFT code and BoltzTraP2 26.3.1"}, "notes": ["A carrier's mass is the harmonic mean over directions.", "The distance to the next band is the least at one k-point, among the states within 0.1 eV of the edge.", "A density-of-states mass is that of one band with both spins which would hold as many carriers.", "Spin–orbit coupling splits a degenerate valence top, and can make the holes' density-of-states mass lighter.", "The moments are held in their order, which a real crystal may have lost at 300 K. Another order, even of nearly the same energy, can halve or double a heavy mass.", "Values are capped at 50 mₑ. A heavier mass is only rough, and the interpolation's noise can make it far too light.", "In reality an actinide's 5f bands are much changed by spin–orbit coupling and by correlation, which are left out, so the figures for any edge that is made of them are only a rough guide.", "Coordinates of k are in the reciprocal axes of the conventional cell.", "The remaining notes are on the crystal's structure and ground state.", "A partly filled 5f shell has several states in r²SCAN, and a calculation can end in one that is up to 0.1 eV per atom above the lowest, with another gap and another ranking of the magnetic orders.", "The ground state's moments on uranium are the spins alone, without the orbital moments that spin–orbit coupling brings. The real moments on uranium, and their order, may be quite different, or they may vanish.", "r²SCAN puts the filled 5f levels of uranium too high and the empty ones too low, so the real gap may be much wider than r²SCAN's.", "With spin–orbit coupling a gap in r²SCAN+rVV10 is usually too narrow, so it needn't be nearer the real one than the gap without.", "r²SCAN+rVV10 can choose the wrong magnetic order, or give one to a crystal that really has none."], "caution": "Some of these results are doubtful; see the notes after them.", "values": {"electron_mass_mₑ": 3.2, "electron_masses_by_direction_mₑ": {"along c": 2.2, "along b": 3.7, "along a": 4.8}, "electron_density_of_states_mass_mₑ": 3.8, "effective_density_of_conduction_states_at_300_K_per_cm3": 1.8e+20, "conduction_bottom_at": "zone-boundary point k = (0, 0, 0.5)", "distance_to_the_next_conduction_band_of_its_spin_eV": 0.0, "distance_to_the_conduction_bottom_of_the_other_spin_eV": 0.91, "hole_mass_mₑ": 3.3, "hole_masses_by_direction_mₑ": {"along c": 1.2, "along a": 13, "along b": "over 50"}, "hole_density_of_states_mass_mₑ": 4.8, "effective_density_of_valence_states_at_300_K_per_cm3": 2.6e+20, "valence_top_at": "zone-boundary point k = (0.5, 0.5, 0)", "distance_to_the_next_valence_band_of_its_spin_eV": 0.0, "distance_to_the_valence_top_of_the_other_spin_eV": 1.57}, "structure": {"cell": {"a": 7.336, "b": 11.992, "c": 4.227}, "sites": [["Sr", "4g", 0.0837, 0.3176, 0], ["U", "2b", 0, 0, 0.5], ["S", "4g", 0.2314, 0.0483, 0], ["S", "4h", 0.1346, 0.795, 0.5]], "relaxed_in": "r²SCAN+rVV10", "starting_structure": "a calculated one from the Alexandria database"}, "ground_state": {"method": "r²SCAN+rVV10", "program": "dft", "energy_above_hull_meV_per_atom": 13, "magnetic_order": "ferromagnetic", "kind_of_order_is_decided_in_this_method": false}, "notes_on_the_results": {"notes": ["Spin–orbit coupling, which is left out, takes much of r²SCAN+rVV10's gap, so the real masses may be far from these, and even several times lighter.", "Holes, whose edge lies at the zone-boundary point k = (0.5, 0.5, 0): 1.21 mₑ along c, 12.9 along a and 1100 along b, with a harmonic mean of 3.32. Their density-of-states mass, that of one band with both spins which would hold as many carriers as all their valleys do, is 4.77 mₑ. Two bands of one spin meet at the edge, to within 5 meV. The other spin's edge lies about 1.57 eV lower.", "The gap of these bands, 0.59 eV, is well under HSE06's, 2.48, so their edges may be other states than the real ones, or have other shapes.", "The remaining notes are on the crystal's structure and ground state.", "The magnetic order is undecided, since the lowest states are too close to rank with confidence.", "The gap depends on the order: in r²SCAN+rVV10 and on the same k-points, another state, with opposed spins and no net moment, has a gap that is 0.05 eV wider."], "on_the_method": {"known_error": "We have no test on magnets or on bands as narrow as its electrons' and holes', whose masses depend strongly on the functional, and whose real carriers often hop as small polarons."}}, "run_times": {"this_property": ["r²SCAN+rVV10 single point with band energies, 7 runs (14 atoms, 120 k-points, spin-polarised): from 18 s (bands at 2 k-points) to 84 s (bands at 320 k-points) on 16 vCPUs (Intel Xeon), summing to 5.4 min.", "BoltzTraP2, band interpolation and Boltzmann transport (14 atoms, 10 bands, 457 irreducible k-points): 13 s on 4 vCPUs (Intel Xeon).", "Together these used 87 vCPU-minutes."]}}